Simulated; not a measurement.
{"material": "amorphous SiO₂/largely crystalline HfO₂ with an oxide layer of La", "family": "dipole layers between amorphous silica and largely crystalline hafnia", "design": {"dopant": "La", "codopant": null, "share": 50}, "added_cations_1e14_per_cm2": {"La": 7.26}, "method": "Learned potentials made this structure. NEP89 quenched the two films, and PET-MAD relaxed them, and then, with every mass set to 25 u, melted the middle of the stack at 5000 K, held it at 3200 K for 4.5 ps, cooled it to 1400 K in 9 ps and then to 100 K, and relaxed it. r²SCAN at 500 eV (PAW, Γ point, dipole correction) then relaxed it for up to 12 steps, towards 0.12 eV/Å. Atoms tagged 0 stayed where the potentials put them, and those tagged 2 moved as one body. The undoped stacks' and crystalline oxides' values were calculated beforehand in the DFT code, with the same PAW files. A threshold shift is the vacuum step of a blank, which is the same stack with a layer of HfO₂, less this stack's.", "check_against_measurements": "This method missed its check: for six elements, differences between mean shifts were 0.32 V off, where 0.25 was allowed and predicting no change gives 0.44. That supports a large change's direction, and not its size. The other quantities are unchecked.", "limits": "There is no silicon channel, gate metal or fixed charge, and the layer was put at the interface by hand. The potentials have no explicit long-range electrostatics. PET-MAD's energies favour large dipoles more than r²SCAN's do, so it probably exaggerates differences between layers. The slab's free faces can set its gap. The melt's height is fixed by an assumed volume for each oxide, which the added thickness mostly repeats.", "note": "This is one small glass. Its step scatters from glass to glass by 0.6 to 1.2 V, depending on the layer, so only the mean of many is a prediction. A state's shares are as the DFT code divides it among the atoms, and another division would give other shares.", "zero_of_the_shifts": "The blank only adds HfO₂ to HfO₂, which should shift nothing, yet its vacuum step lies 0.26 ± 0.05 V from that of the stack with no layer, for an unknown cause. So the zero of these shifts is unsure by about that much, and those from the blank were mostly more negative than the measured ones.", "threshold_shift_of_all_cells_V": {"mean": -0.573, "standard_error": 0.06, "cells": 127, "mean_from_the_stack_with_no_layer": -0.309}, "r2SCAN": {"vacuum_step_hafnia_less_silica_eV": 1.683, "slab_gap_eV": 3.204, "highest_filled_state_shares": {"Si": 0.01, "O": 0.95, "Hf": 0.03, "La": 0.01}, "lowest_empty_state_shares": {"Si": 0.01, "O": 0.08, "Hf": 0.0, "La": 0.91}, "threshold_shift_V": -2.079, "largest_force_left_eV_per_angstrom": 0.093, "dopants": {"La": {"effective_coordination_number": 5.88, "oxygen_bond_angstrom": 2.451, "share_of_its_oxygens_on_Si": 0.5, "share_of_its_oxygens_on_Hf": 0.53}}, "Si_O_Si_bridges": 42, "oxygens_on_one_Si": 12, "O_O_bonds": 0}, "structure_from_the_learned_potentials": {"cell_angstrom": [10.5, 10.5, 30.0], "elements": "Si O O Si Si Si Si O O Si Si O Si O O O O O O Si O O Si O O O O Si O Si O Si O O O O O O Si O O O Si O Si O Si Si O Si O Si Si O O Si O O O O O O O Si O Si O O O O O O O O O O Hf O O O O O O Hf Hf O Hf Hf Hf Hf O Hf O O Hf Hf Hf O O O O O O Hf Hf O O O O O O O Hf O O Hf O O O O O Hf O Hf O O O O O O O Hf O Hf O Hf Hf O O O Hf O Hf Hf La La La O La O O O O La La La O O O O La O O O", "tags": "11100111110010101000110110011010100010101011100001110010100110110111010111121121121111111211121121112122112111212211122121112212122112112111221111111111111111111111", "positions_angstrom": [[4.327, 10.004, 13.461], [4.002, 4.08, 10.627], [3.971, 6.075, 15.057], [3.596, 3.694, 6.472], [5.059, 10.08, 8.292], [8.738, 3.166, 11.64], [1.479, 4.963, 13.019], [8.618, 1.695, 12.25], [0.05, 9.824, 12.344], [3.566, 6.789, 13.693], [6.963, 6.134, 8.059], [6.933, 4.547, 8.35], [0.164, 9.574, 10.74], [4.485, 0.013, 5.081], [5.353, 3.568, 12.947], [4.47, 0.942, 7.596], [3.739, 0.147, 12.055], [0.477, 1.61, 7.739], [4.698, 9.013, 7.144], [1.615, 8.083, 6.931], [4.276, 6.022, 12.427], [10.24, 5.731, 9.208], [4.222, 6.594, 6.425], [1.8, 9.776, 10.45], [7.442, 3.415, 10.702], [10.227, 4.294, 7.081], [6.672, 10.283, 8.458], [8.248, 7.674, 10.531], [2.789, 3.97, 13.008], [5.058, 1.201, 6.078], [0.897, 9.141, 14.99], [3.952, 9.093, 5.68], [10.027, 0.102, 9.612], [4.401, 7.62, 5.144], [2.312, 8.982, 5.721], [0.42, 6.954, 6.858], [9.57, 6.717, 13.675], [8.428, 6.353, 7.357], [4.079, 2.973, 9.461], [5.656, 6.439, 7.167], [9.831, 8.211, 10.336], [4.059, 3.789, 8.019], [3.166, 0.139, 10.541], [3.158, 1.661, 9.913], [7.022, 3.188, 9.175], [4.502, 2.638, 5.628], [7.608, 0.792, 7.559], [0.862, 3.185, 7.556], [8.03, 2.126, 8.431], [8.483, 5.853, 12.896], [3.829, 8.429, 13.667], [0.454, 4.559, 10.09], [9.959, 5.845, 7.597], [2.048, 3.235, 6.456], [8.389, 6.272, 11.337], [10.395, 0.1, 7.992], [7.2, 7.2, 9.31], [1.39, 3.783, 8.982], [3.802, 5.15, 5.823], [7.556, 8.884, 11.37], [4.398, 9.862, 9.737], [8.996, 0.065, 7.13], [9.977, 3.391, 10.641], [4.199, 4.372, 12.232], [0.916, 9.347, 7.732], [0.247, 10.248, 13.952], [5.627, 2.367, 9.457], [7.09, 6.186, 13.649], [6.688, 1.162, 6.243], [1.095, 5.171, 11.433], [2.917, 7.122, 7.339], [0.884, 1.215, 14.152], [6.303, 8.528, 21.025], [8.973, 8.005, 16.073], [2.718, 9.433, 18.867], [6.709, 0.22, 24.919], [4.462, 8.904, 20.106], [8.771, 1.096, 16.938], [8.639, 5.996, 23.278], [5.328, 4.773, 19.069], [3.959, 2.86, 20.598], [9.903, 3.956, 22.537], [8.682, 1.423, 20.16], [8.607, 2.632, 18.392], [3.908, 5.787, 17.288], [2.639, 5.598, 19.015], [6.398, 8.028, 17.605], [9.728, 9.795, 16.756], [10.338, 2.268, 21.165], [5.237, 5.796, 23.788], [8.666, 6.664, 20.909], [5.488, 2.247, 21.947], [3.862, 0.102, 20.96], [3.55, 9.387, 23.746], [7.195, 10.434, 20.153], [10.318, 5.823, 21.941], [7.576, 7.574, 22.572], [0.178, 2.295, 18.99], [5.857, 6.308, 16.676], [8.867, 9.289, 20.532], [6.622, 4.797, 24.762], [4.05, 1.13, 17.456], [0.342, 7.497, 23.042], [5.469, 9.838, 23.728], [9.295, 7.774, 19.176], [0.125, 6.209, 18.465], [7.383, 2.662, 22.829], [3.179, 7.725, 21.146], [1.221, 0.768, 20.761], [0.459, 7.755, 20.552], [1.961, 2.459, 22.663], [8.233, 4.074, 19.811], [2.714, 0.531, 22.491], [6.035, 7.866, 23.898], [2.392, 7.282, 16.982], [1.85, 7.471, 19.088], [0.311, 8.73, 18.078], [6.355, 0.252, 22.111], [4.595, 4.083, 22.765], [1.885, 4.67, 16.625], [3.483, 6.527, 24.29], [2.734, 3.966, 21.756], [7.192, 2.484, 14.918], [1.939, 0.99, 18.855], [8.518, 9.253, 23.19], [9.862, 0.788, 22.634], [6.144, 9.053, 15.912], [8.874, 2.383, 24.868], [9.729, 3.808, 17.12], [1.81, 5.622, 22.256], [4.43, 1.273, 23.315], [4.817, 2.819, 18.669], [0.914, 4.064, 20.551], [8.151, 0.912, 23.749], [5.824, 9.807, 18.759], [10.196, 9.287, 22.045], [8.276, 4.039, 23.963], [1.207, 0.577, 17.034], [2.581, 2.852, 18.405], [6.249, 5.971, 21.968], [2.433, 7.655, 23.046], [1.428, 9.586, 22.794], [6.931, 5.476, 20.05], [0.969, 4.27, 18.446], [6.816, 0.558, 11.435], [0.364, 6.5, 15.729], [6.109, 4.54, 15.042], [0.531, 4.357, 14.15], [7.662, 8.426, 14.206], [6.676, 2.619, 17.726], [4.439, 3.821, 16.672], [9.214, 10.353, 14.603], [3.893, 0.393, 14.722], [6.227, 0.899, 16.226], [2.608, 2.622, 15.782], [2.941, 9.443, 16.433], [4.575, 7.536, 18.504], [8.688, 4.216, 12.884], [5.943, 10.115, 13.298], [1.943, 6.487, 13.515], [9.429, 2.499, 14.901], [7.596, 6.739, 18.643], [6.067, 1.75, 20.045], [8.19, 9.278, 18.142]]}, "structure_after_r2SCAN": {"cell_angstrom": [10.5, 10.5, 30.0], "elements": "Si O O Si Si Si Si O O Si Si O Si O O O O O O Si O O Si O O O O Si O Si O Si O O O O O O Si O O O Si O Si O Si Si O Si O Si Si O O Si O O O O O O O Si O Si O O O O O O O O O O Hf O O O O O O Hf Hf O Hf Hf Hf Hf O Hf O O Hf Hf Hf O O O O O O Hf Hf O O O O O O O Hf O O Hf O O O O O Hf O Hf O O O O O O O Hf O Hf O Hf Hf O O O Hf O Hf Hf La La La O La O O O O La La La O O O O La O O O", "tags": "11100111110010101000110110011010100010101011100001110010100110110111010111121121121111111211121121112122112111212211122121112212122112112111221111111111111111111111", "positions_angstrom": [[4.27, 10.031, 13.373], [3.991, 4.09, 10.587], [3.965, 6.114, 14.928], [3.596, 3.694, 6.472], [5.059, 10.08, 8.292], [8.742, 3.153, 11.588], [1.458, 4.97, 12.979], [8.672, 1.669, 12.158], [0.037, 9.771, 12.26], [3.517, 6.829, 13.587], [6.963, 6.134, 8.059], [6.933, 4.547, 8.35], [0.157, 9.544, 10.675], [4.485, 0.013, 5.081], [5.344, 3.654, 12.894], [4.47, 0.942, 7.596], [3.648, 0.204, 12.007], [0.477, 1.61, 7.739], [4.698, 9.013, 7.144], [1.615, 8.083, 6.931], [4.207, 6.087, 12.293], [10.263, 5.75, 9.186], [4.222, 6.594, 6.425], [1.784, 9.76, 10.349], [7.408, 3.38, 10.696], [10.227, 4.294, 7.081], [6.672, 10.283, 8.458], [8.253, 7.668, 10.474], [2.779, 3.998, 12.955], [5.058, 1.201, 6.078], [0.876, 9.119, 14.856], [3.952, 9.093, 5.68], [10.009, 0.108, 9.589], [4.401, 7.62, 5.144], [2.312, 8.982, 5.721], [0.42, 6.954, 6.858], [9.543, 6.716, 13.536], [8.428, 6.353, 7.357], [4.067, 2.968, 9.453], [5.656, 6.439, 7.167], [9.824, 8.196, 10.222], [4.059, 3.789, 8.019], [3.128, 0.147, 10.492], [3.129, 1.663, 9.848], [7.006, 3.183, 9.168], [4.502, 2.638, 5.628], [7.608, 0.792, 7.559], [0.862, 3.185, 7.556], [8.03, 2.126, 8.431], [8.454, 5.839, 12.793], [3.752, 8.471, 13.551], [0.445, 4.565, 10.067], [9.959, 5.845, 7.597], [2.048, 3.235, 6.456], [8.375, 6.238, 11.222], [10.395, 0.1, 7.992], [7.171, 7.233, 9.266], [1.39, 3.783, 8.982], [3.802, 5.15, 5.823], [7.591, 8.876, 11.323], [4.378, 9.864, 9.719], [8.996, 0.065, 7.13], [9.936, 3.403, 10.545], [4.18, 4.432, 12.183], [0.916, 9.347, 7.732], [0.225, 10.233, 13.848], [5.614, 2.356, 9.422], [7.056, 6.164, 13.53], [6.688, 1.162, 6.243], [1.078, 5.171, 11.395], [2.917, 7.122, 7.339], [0.863, 1.202, 14.005], [6.175, 8.514, 20.827], [8.898, 7.999, 15.924], [2.592, 9.449, 18.714], [6.574, 0.209, 24.733], [4.342, 8.912, 19.933], [8.664, 1.098, 16.813], [8.504, 5.986, 23.093], [5.212, 4.776, 18.905], [3.805, 2.832, 20.412], [9.768, 3.945, 22.352], [8.566, 1.425, 19.984], [8.496, 2.636, 18.25], [3.809, 5.79, 17.142], [2.535, 5.599, 18.866], [6.291, 8.035, 17.454], [9.637, 9.806, 16.631], [10.228, 2.259, 21.014], [5.102, 5.786, 23.603], [8.54, 6.668, 20.733], [5.346, 2.248, 21.773], [3.756, 0.103, 20.786], [3.415, 9.377, 23.561], [7.077, 10.44, 19.998], [10.183, 5.816, 21.77], [7.441, 7.564, 22.387], [0.068, 2.296, 18.825], [5.791, 6.292, 16.564], [8.75, 9.3, 20.347], [6.487, 4.787, 24.577], [3.936, 1.133, 17.332], [0.207, 7.486, 22.857], [5.334, 9.828, 23.543], [9.188, 7.773, 19.004], [0.026, 6.206, 18.29], [7.248, 2.652, 22.643], [3.052, 7.724, 20.949], [1.114, 0.766, 20.587], [0.331, 7.746, 20.381], [1.826, 2.449, 22.478], [8.116, 4.094, 19.634], [2.579, 0.52, 22.305], [5.9, 7.856, 23.713], [2.304, 7.288, 16.833], [1.743, 7.473, 18.941], [0.218, 8.714, 17.911], [6.22, 0.241, 21.926], [4.46, 4.072, 22.58], [1.808, 4.697, 16.476], [3.348, 6.517, 24.105], [2.606, 3.96, 21.582], [7.173, 2.443, 14.751], [1.831, 1.011, 18.692], [8.383, 9.243, 23.004], [9.727, 0.777, 22.448], [6.049, 9.045, 15.749], [8.739, 2.373, 24.682], [9.624, 3.806, 16.952], [1.675, 5.612, 22.07], [4.295, 1.263, 23.129], [4.705, 2.821, 18.515], [0.804, 4.047, 20.372], [8.017, 0.901, 23.564], [5.727, 9.823, 18.586], [10.064, 9.272, 21.874], [8.141, 4.028, 23.778], [1.079, 0.584, 16.882], [2.47, 2.871, 18.213], [6.115, 5.962, 21.776], [2.298, 7.644, 22.861], [1.293, 9.576, 22.609], [6.814, 5.488, 19.877], [0.867, 4.273, 18.286], [6.842, 0.564, 11.396], [0.308, 6.516, 15.641], [6.112, 4.524, 15.009], [0.501, 4.337, 14.074], [7.612, 8.404, 14.09], [6.57, 2.657, 17.546], [4.354, 3.815, 16.49], [9.19, 10.346, 14.488], [3.87, 0.433, 14.633], [6.131, 0.9, 16.089], [2.525, 2.631, 15.622], [2.862, 9.454, 16.313], [4.451, 7.561, 18.317], [8.691, 4.209, 12.81], [5.88, 10.108, 13.164], [1.9, 6.503, 13.44], [9.394, 2.469, 14.832], [7.49, 6.75, 18.484], [5.965, 1.774, 19.874], [8.092, 9.271, 17.958]]}, "run_times": ["melt and quench of 2 cells with the learned potential PET-MAD, 64 runs (164 atoms): 2,375 to 5,383 s each on 4 vCPUs (AMD EPYC, Intel Xeon).", "r²SCAN relaxation, 128 runs (164 atoms): 133 to 978 s each on 16 vCPUs (AMD EPYC, Intel Xeon).", "HSE06 single point, 4 runs (164 atoms): 462 to 799 s each on 16 vCPUs (AMD EPYC, Intel Xeon)."]}